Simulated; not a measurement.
{"formula": "CaBi6O4(PO4)4", "space_group": "P-1", "property": "elastic stiffness", "method": {"name": "r²SCAN, from the stresses under strains of about 1% with the atoms relaxed, at 0 K", "program": "dft", "known_error": "In our tests of r²SCAN on semiconductors and insulators without moments, the bulk modulus was typically 6% from the measured one (167 crystals), and the shear modulus 4%, mostly too high (57)."}, "notes": ["The constants are the independent ones, in Voigt's notation, with x along a and y in the plane of a and b.", "The first three moduli are a polycrystal's, as Hill's means of Reuss's and Voigt's bounds, and they give the sound speeds and the Debye temperature. The hydrostatic bulk modulus is a single crystal's, in the limit of zero pressure. The minimum conductivity is Cahill's estimate of what vibrations alone would carry in the same solid fully disordered, at high temperature, and isn't the crystal's.", "An elastically stable crystal can still have unstable vibrations.", "The values leave out spin–orbit coupling.", "The remaining notes are on the crystal's structure and ground state.", "With spin–orbit coupling a gap in r²SCAN is usually too narrow, so it needn't be nearer the real one than the gap without."], "values": {"bulk_modulus_GPa": 69.4, "shear_modulus_GPa": 40.7, "young_modulus_GPa": 102, "poisson_ratio": 0.25, "elastically_stable": true, "elastic_constants_GPa": {"C11": 157, "C12": 24.6, "C13": 46.9, "C22": 136, "C23": 45.6, "C33": 104, "C44": 54.8, "C55": 42.7, "C66": 29.8, "C14": -2.2, "C15": -20.9, "C16": -6.7, "C24": 0.2, "C25": 4.9, "C26": -3.6, "C34": 2.9, "C35": -2.1, "C36": 8.6, "C45": 9.2, "C46": 3.1, "C56": 6.8}, "density_g_per_cm3": 6.89, "hydrostatic_bulk_modulus_GPa": 68.7, "bulk_modulus_bounds_GPa": [68.7, 70.1], "shear_modulus_bounds_GPa": [37.2, 44.1], "universal_anisotropy_index": 0.94, "bulk_over_shear_modulus": 1.71, "young_moduli_along_x_y_z_GPa": [124, 112, 74.3], "linear_compressibilities_along_x_y_z_per_TPa": [4.13, 4.56, 5.86], "longitudinal_sound_speed_km_per_s": 4.24, "transverse_sound_speed_km_per_s": 2.43, "mean_sound_speed_km_per_s": 2.7, "debye_temperature_K": 337, "minimum_lattice_thermal_conductivity_W_per_m_K": 0.89}, "structure": {"cell": {"a": 6.913, "b": 7.587, "c": 9.232, "alpha": 107.04, "beta": 93.77, "gamma": 112.47}, "sites": [["Ca", "1a", 0, 0, 0], ["Bi", "2i", 0.1895, 0.6973, 0.6748], ["Bi", "2i", 0.3372, 0.1327, 0.5123], ["Bi", "2i", 0.4315, 0.788, 0.0823], ["P", "2i", 0.0513, 0.2665, 0.7621], ["P", "2i", 0.3391, 0.3893, 0.2522], ["O", "2i", 0.0542, 0.7967, 0.4095], ["O", "2i", 0.1104, 0.8298, 0.146], ["O", "2i", 0.1205, 0.2432, 0.2692], ["O", "2i", 0.1491, 0.5008, 0.834], ["O", "2i", 0.225, 0.1846, 0.7603], ["O", "2i", 0.3192, 0.9079, 0.9015], ["O", "2i", 0.3446, 0.3136, 0.0794], ["O", "2i", 0.3589, 0.6086, 0.3078], ["O", "2i", 0.4472, 0.9713, 0.6349], ["O", "2i", 0.4798, 0.6212, 0.6483]], "relaxed_in": "r²SCAN", "starting_structure": "a measured one from the Crystallography Open Database"}, "ground_state": {"method": "r²SCAN", "program": "dft", "energy_above_hull_meV_per_atom": 0, "magnetic_order": "none"}, "notes_on_the_results": {"notes": ["The remaining notes are on the crystal's structure and ground state.", "Without spin–orbit coupling, a wide gap in r²SCAN of an oxide of Bi is typically within about 10% of the measured edge of absorption."]}, "run_times": {"this_property": ["r²SCAN relaxation in a fixed cell for the elastic constants, 13 runs (31 atoms, 60 k-points): from 39 s to 83 s (both of those: 7 steps) on 16 vCPUs (AMD EPYC), summing to 12 min."]}}